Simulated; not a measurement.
{"formula": "YScO2S", "space_group": "P4mm", "property": "Seebeck coefficient against doping and temperature", "of": {"carriers": "electrons"}, "method": {"name": "Boltzmann equation at a constant relaxation time, on HSE06's bands with spin–orbit coupling, as our own script fitted them to its levels and r²SCAN's", "program": "The DFT code and BoltzTraP2 26.3.1", "known_error": "In our only tests with gaps over 1 eV in r²SCAN, on three oxides and TiCoSb, whose gaps reach 2.2 eV, it fell short of all 14 measured coefficients, typically by a third."}, "notes": ["BoltzTraP2 interpolated the bands from 440 k-points that symmetry leaves distinct, and misses further points near the edges by about 1 meV.", "Each mass is that of one parabolic band with as many electrons and the same conductivity or Seebeck coefficient.", "The values without an axis are for grains of all orientations side by side.", "While one sign of carrier conducts, the coefficient depends on how the relaxation time changes with energy, and not on its length. The second set of values has scattering in proportion to the density of states, which in doped crystals missed measurements by more, nearly always falling short, and sometimes had the wrong sign.", "Doping only moves the Fermi level in the static crystal's bands, which is crude at 10²¹ per cm³. Phonon drag and polarons are left out, and whether the crystal can be so doped or so heated isn't calculated.", "The remaining notes are on the crystal's structure and ground state.", "The gap in r²SCAN is typically 20 to 30% too narrow, by our tests."], "caution": "Some of these results are doubtful; see the notes after them.", "values": {"net_doping_per_cm3": [1e+18, 1e+19, 1e+20, 1e+21], "seebeck_coefficient_microvolt_per_K": {"300 K": [-530, -333, -152, -48], "600 K": [-629, -432, -241, -104], "900 K": [-702, -504, -311, -150]}, "seebeck_coefficient_with_scattering_by_density_of_states_microvolt_per_K": {"300 K": [-476, -281, -107, -1], "600 K": [-564, -367, -176, -20], "900 K": [-621, -423, -228, -56]}, "seebeck_coefficient_by_axis_microvolt_per_K": {"a": {"300 K": [-531, -334, -154, -53], "600 K": [-635, -438, -248, -115], "900 K": [-714, -517, -324, -166]}, "c": {"300 K": [-528, -332, -150, -40], "600 K": [-620, -423, -231, -82], "900 K": [-681, -483, -289, -120]}}, "conductivity_over_relaxation_time_1e18_per_ohm_m_s": {"300 K": [0.033, 0.33, 3.2, 25], "600 K": [0.029, 0.29, 2.8, 22], "900 K": [0.024, 0.24, 2.3, 18]}, "conductivity_over_relaxation_time_by_axis_1e18_per_ohm_m_s": {"a": {"300 K": [0.029, 0.29, 2.8, 23], "600 K": [0.026, 0.26, 2.6, 21], "900 K": [0.022, 0.22, 2.2, 18]}, "c": {"300 K": [0.041, 0.41, 3.9, 28], "600 K": [0.035, 0.35, 3.4, 23], "900 K": [0.027, 0.27, 2.6, 19]}}, "fermi_level_above_the_conduction_band_bottom_eV": {"300 K": [-0.1, -0.03, 0.04, 0.23], "600 K": [-0.25, -0.13, 0.0, 0.2], "900 K": [-0.44, -0.26, -0.07, 0.15]}, "conductivity_mass_in_electron_masses": {"300 K": [0.85, 0.85, 0.88, 1.1], "600 K": [0.96, 0.96, 0.99, 1.3], "900 K": [1.2, 1.2, 1.2, 1.5]}, "seebeck_mass_in_electron_masses": {"300 K": [1.3, 1.3, 1.3, 1.6], "600 K": [1.4, 1.4, 1.5, 1.9], "900 K": [1.7, 1.7, 1.7, 2.0]}, "highest_power_factor_over_relaxation_time_1e10_W_per_m_K2_s": {"300 K": 7.5, "600 K": 23, "900 K": 42}, "doping_at_that_power_factor_per_cm3": {"300 K": 1e+20, "600 K": 1e+21, "900 K": 1e+21}, "seebeck_coefficient_at_that_power_factor_microvolt_per_K": {"300 K": -137, "600 K": -104, "900 K": -150}, "gap_of_these_bands_eV": 4.36}, "structure": {"cell": {"a": 3.82, "c": 5.832}, "sites": [["Y", "1a", 0, 0, 0], ["Sc", "1b", 0.5, 0.5, 0.3408], ["O", "2c", 0.5, 0, 0.2156], ["S", "1b", 0.5, 0.5, 0.7695]], "relaxed_in": "r²SCAN", "starting_structure": "a calculated one from the Open Quantum Materials Database"}, "ground_state": {"method": "r²SCAN", "program": "dft", "energy_above_hull_meV_per_atom": 38, "magnetic_order": "none"}, "notes_on_the_results": {"notes": ["The bands are r²SCAN's, corrected by a fit to HSE06's own levels at 63 k-points. Near the edges the fit misses a point that is left out of it by about 6 meV, on average.", "The bands have a gap of 4.36 eV, against a gap of 3.57 eV in r²SCAN with spin–orbit coupling.", "Within 0.3 eV of their bottom, the conduction bands have minima at R (2 valleys) and at a point near k = (0.34, 0.34, 0) (4 valleys, in one spin–orbit branch, 0.29 eV higher). Here k is in the reciprocal axes of the conventional cell. Valleys with a barrier of under 15 meV between them count as one. Where the coupling parts the spins, a valley that is named for a point may lie beside it.", "The highest power factor is sought among the dopings of 10¹⁷ to 10²¹ per cm³ that give the coefficient the carriers' own sign, and leave the Fermi level within 0.5 eV of the gap. At 600 and 900 K it is still rising at one of those limits."]}, "run_times": {"this_property": ["r²SCAN+SOC single point with band energies, 3 runs (5 atoms, 100 k-points): from 11 s to 20 s (both of those: bands at 15 k-points) on 4 vCPUs (Intel Xeon), summing to 48 s.", "r²SCAN+SOC single point with band energies, 3 runs (5 atoms, 100 k-points): from 8 s (bands at 95 k-points) to 16 s (bands at 184 k-points) on 16 vCPUs (Intel Xeon), summing to 34 s.", "Gaussian-process model of a hybrid's correction to the bands, 3 runs: 2 s each on 4 vCPUs (AMD EPYC), summing to 6 s.", "HSE06+SOC single point with band energies, 2 runs (5 atoms, 64 k-points, light settings): 59 s (bands at 20 k-points) and 78 s (bands at 28 k-points) on 16 vCPUs (Intel Xeon).", "BoltzTraP2, band interpolation and Boltzmann transport (5 atoms, 14 bands, 440 irreducible k-points): 9 s on 4 vCPUs (AMD EPYC).", "BoltzTraP2, band interpolation and search for valleys (5 atoms, 14 bands, 440 irreducible k-points): 4 s on 4 vCPUs (AMD EPYC).", "Together these used 50 vCPU-minutes."]}}